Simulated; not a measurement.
{"formula": "InSn(BF4)F2", "space_group": "C2", "property": "effective masses", "method": {"name": "r²SCAN+rVV10 without spin–orbit coupling or phonons, as the bare bands' conductivity masses, averaged over each edge's carriers at 300 K", "program": "The DFT code and BoltzTraP2 26.3.1", "known_error": "In our tests against HSE06 with spin–orbit coupling, r²SCAN's mean masses were 8% off for the electrons of 12 semiconductors and 13% off for the holes of nine, which were mostly too light."}, "notes": ["A carrier's mass is the harmonic mean over directions.", "The distance to the next band is the least at one k-point, among the states within 0.1 eV of the edge.", "Spin–orbit coupling on its heavy atoms can change the masses markedly.", "Coordinates of k are in the reciprocal axes of the conventional cell.", "The remaining notes are on the crystal's structure and ground state.", "The gap of a halide in r²SCAN+rVV10 is typically 25 to 35% too narrow, by our tests."], "caution": "The crystal's structure or ground state is in some doubt; see the notes after the results.", "values": {"electron_mass_mₑ": 1.1, "electron_masses_by_direction_mₑ": {"at 4° from c": 0.69, "along b": 1.2, "at 4° from the normal to the bc plane": 2.4}, "electron_mass_within_layers_mₑ": 1.1, "electron_density_of_states_mass_mₑ": 1.9, "effective_density_of_conduction_states_at_300_K_per_cm3": 6.5e+19, "conduction_bottom_at": "near k = (0.52, 0, −0.57)", "distance_to_the_next_conduction_band_eV": 0.97, "hole_mass_mₑ": 1.0, "hole_masses_by_direction_mₑ": {"along b": 0.48, "at 20° from the normal to the ab plane": 2.2, "at 20° from a": 2.9}, "hole_mass_within_layers_mₑ": 2.5, "hole_density_of_states_mass_mₑ": 1.4, "effective_density_of_valence_states_at_300_K_per_cm3": 4.3e+19, "valence_top_at": "Γ", "distance_to_the_next_valence_band_eV": 2.21}, "structure": {"cell": {"a": 6.733, "b": 13.036, "c": 5.359, "beta": 132.34}, "sites": [["In", "2a", 0, 0, 0], ["Sn", "2b", 0, 0.7475, 0.5], ["B", "2b", 0, 0.2587, 0.5], ["F", "4c", -0.0763, 0.3192, 0.2341], ["F", "4c", 0.2184, 0.6313, 0.8378], ["F", "4c", 0.2159, 0.195, 0.6059]], "relaxed_in": "r²SCAN+rVV10", "starting_structure": "a calculated one from the Alexandria database"}, "ground_state": {"method": "r²SCAN+rVV10", "program": "dft", "energy_above_hull_meV_per_atom": 79, "magnetic_order": "none"}, "notes_on_the_results": {"notes": ["The remaining notes are on the crystal's structure and ground state.", "The crystal's relaxation moved far from the starting structure."]}, "run_times": {"this_property": ["r²SCAN+rVV10 single point with band energies, 5 runs (9 atoms, 63 k-points): from 9 s (bands at 103 k-points) to 16 s (bands at 289 k-points) on 16 vCPUs (AMD EPYC), summing to 59 s.", "r²SCAN+rVV10 single point with band energies (9 atoms, 63 k-points, bands at 1 k-point): 10 s on 4 vCPUs (AMD EPYC).", "BoltzTraP2, band interpolation and Boltzmann transport (9 atoms, 2 bands, 617 irreducible k-points): 7 s on 4 vCPUs (AMD EPYC).", "Together these used 17 vCPU-minutes."]}}